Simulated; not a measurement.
{"formula": "In2GaF5", "space_group": "C2/c", "property": "lattice thermal conductivity", "of": {"temperature_K": 600}, "method": {"name": "the phonons' Boltzmann equation by relaxation times, with three-phonon and isotope scattering, and wave-like tunnelling between branches, on forces from r²SCAN+rVV10", "program": "The DFT code and phono3py 4.13, with our own scripts for the force constants", "known_error": "In our tests near 300 K, some in PBEsol, crystals that were too anharmonic for this method or had imaginary modes came out at 0.3 to 4 times the measured value."}, "notes": ["The crystal is taken as perfectly ordered, and any mixing of its elements on one kind of site, as in a solid solution, would usually lower the conductivity, and greatly if their masses differ widely.", "An element's sites are numbered in the order in which the structure lists them.", "Wavevectors q are in the reciprocal axes of the conventional cell.", "The remaining notes are on the crystal's structure and ground state.", "The gap of a halide in r²SCAN+rVV10 is typically 25 to 35% too narrow, by our tests."], "caution": "Some of these results are doubtful; see the notes after them.", "structure": {"cell": {"a": 17.785, "b": 4.967, "c": 7.229, "beta": 123.61}, "sites": [["In", "8f", 0.1591, 0.5361, 0.5122], ["Ga", "4a", 0, 0, 0], ["F", "4e", 0, 0.8447, 0.25], ["F", "8f", 0.062, 0.3107, 0.1622], ["F", "8f", 0.111, 0.1574, 0.6039]], "relaxed_in": "r²SCAN+rVV10", "starting_structure": "a calculated one from the Alexandria database"}, "values": {"conductivity_W_per_m_K": null}, "ground_state": {"method": "r²SCAN+rVV10", "program": "dft", "energy_above_hull_meV_per_atom": 35, "magnetic_order": "none"}, "notes_on_the_results": {"notes": ["The conductivity isn't settled, since the fitted force constants give imaginary phonons, among them one of 12i cm⁻¹ at the zone-boundary point q = (1, 0, 0) (in the Brillouin zone of C2/c), moving the atoms mostly along c, with 42% of its kinetic energy on F (18% on F2 and 17% on F3), 33% on In and 25% on Ga, so the crystal may be unstable at 0 K in this method, though the error from the fit or the k-points can be as large in a soft mode.", "With the imaginary modes simply left out, phono3py gives 0.70 W/(m K) at 600 K, as a mean over directions, with principal values from 0.42 to 1.1. That is by relaxation times and tunnelling, and without four-phonon scattering. It may be far off, and counts as no value. In our test in DFT, five real crystals with modes of up to 110i cm⁻¹ came out at 0.3 to 1.9 times their measured conductivities.", "In its harmonic spectrum, by frozen waves, a mode at Γ or on the zone's boundary is too soft, beside the calculation's noise, to be sure of its frequency or that it's real.", "The remaining notes are on the crystal's structure and ground state.", "The crystal's relaxation moved far from the starting structure."]}, "run_times": {"this_property": ["Drawing of randomly displaced supercells: 1 s on 4 vCPUs (Intel Xeon).", "r²SCAN+rVV10 single point, 88 runs: from 6 s (80 atoms, 2 k-points) to 22 s (80 atoms, 2×2×2 k-mesh) on 16 vCPUs, summing to 17 min.", "r²SCAN+rVV10 single point, 2 runs (48 atoms, 4 k-points): 16 to 17 s each on 4 vCPUs (AMD EPYC).", "r²SCAN DFPT permittivity and Born charges with their ground state (16 atoms, 72 k-points, further k-points of its own for the field's response): 32 s on 16 vCPUs (AMD EPYC).", "phono3py, harmonic phonons, after a fit of force constants to given forces (16 atoms, 462 q-points): 85 s on 16 vCPUs (AMD EPYC).", "phono3py, phonon Boltzmann transport by relaxation times with three-phonon scattering, after a fit of force constants to given forces (16 atoms, 462 q-points): 3.5 min on 16 vCPUs (AMD EPYC).", "Together these used 5.9 vCPU-hours."]}}